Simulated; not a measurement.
{"material": "amorphous SiO₂/largely crystalline HfO₂ with an oxide layer of 50% Ca and 50% Sm", "family": "dipole layers between amorphous silica and largely crystalline hafnia", "design": {"dopant": "Sm", "codopant": "Ca", "share": 50}, "added_cations_1e14_per_cm2": {"Ca": 3.63, "Sm": 3.63}, "method": "Learned potentials made this structure. NEP89 quenched the two films, and PET-MAD relaxed them, and then, with every mass set to 25 u, melted the middle of the stack at 5000 K, held it at 3200 K for 4.5 ps, cooled it to 1400 K in 9 ps and then to 100 K, and relaxed it. r²SCAN in our DFT code at 500 eV (PAW, Γ point, dipole correction) then relaxed it for up to 12 steps, towards 0.12 eV/Å. Atoms tagged 0 stayed where the potentials put them, and those tagged 2 moved as one body. The undoped stacks' and crystalline oxides' values were calculated beforehand in our DFT code, with the same PAW files. A threshold shift is the vacuum step of a blank, which is the same stack with a layer of HfO₂, less this stack's. The learned potential is poor for open 4f shells, so it melted Y in place of Sm, and only the DFT relaxation tells the two apart. There Sm is trivalent, with its 4f electrons held in the core, so their levels are left out of the gap.", "check_against_measurements": "This method missed its check: for six elements, differences between mean shifts were 0.32 V off, where 0.25 was allowed and predicting no change gives 0.44. That supports a large change's direction, and not its size. The other quantities are unchecked. No measured shift was compared for Ca. No measured shift was compared for Sm.", "limits": "There is no silicon channel, gate metal or fixed charge, and the layer was put at the interface by hand. The potentials have no explicit long-range electrostatics. PET-MAD's energies favour large dipoles more than r²SCAN's do, so it probably exaggerates differences between layers. The slab's free faces can set its gap. The melt's height is fixed by an assumed volume for each oxide, which the added thickness mostly repeats.", "note": "This is one small glass. Its step scatters from glass to glass by 0.6 to 1.2 V, depending on the layer, so only the mean of many is a prediction. A state's shares are as our DFT code divides it among the atoms, and another division would give other shares.", "caution": "Some of these results are doubtful; see the notes after them.", "zero_of_the_shifts": "The blank only adds HfO₂ to HfO₂, which should shift nothing, yet its vacuum step lies 0.26 ± 0.05 V from that of the stack with no layer, for an unknown cause. So the zero of these shifts is unsure by about that much, and those from the blank were mostly more negative than the measured ones.", "threshold_shift_of_all_cells_V": {"mean": -0.645, "standard_error": 0.078, "cells": 128, "mean_from_the_stack_with_no_layer": -0.38}, "r2SCAN": {"vacuum_step_hafnia_less_silica_eV": -0.152, "slab_gap_eV": 3.933, "highest_filled_state_shares": {"O": 0.95, "Si": 0.0, "Hf": 0.05, "Ca": 0.0, "Sm": 0.0}, "lowest_empty_state_shares": {"O": 0.56, "Si": 0.08, "Hf": 0.18, "Ca": 0.07, "Sm": 0.11}, "threshold_shift_V": -1.55, "largest_force_left_eV_per_angstrom": 0.065, "dopants": {"Ca": {"effective_coordination_number": 4.87, "oxygen_bond_angstrom": 2.338, "share_of_its_oxygens_on_Si": 0.61, "share_of_its_oxygens_on_Hf": 0.61}, "Sm": {"effective_coordination_number": 5.86, "oxygen_bond_angstrom": 2.367, "share_of_its_oxygens_on_Si": 0.42, "share_of_its_oxygens_on_Hf": 0.63}}, "Si_O_Si_bridges": 40, "oxygens_on_one_Si": 16, "O_O_bonds": 0}, "structure_from_the_learned_potentials": {"cell_angstrom": [10.5, 10.5, 29.0], "elements": "O O O O O Si Si Si Si O Si Si O O O O O O O O Si Si O O Si Si O O O O Si O O Si Si O O Si O O Si Si Si Si O Si O O O O O O Si Si O O O Si O O O O O Si O O O O O Si O O Hf O Hf Hf Hf Hf O O O O O O O O O O O Hf O O O O O O O O O O O O O O Hf Hf Hf O O O O O Hf Hf Hf O O O O O Hf Hf Hf Hf Hf Hf O Hf O Hf Hf O O O O O Hf Hf O O Hf O O O O Ca Sm O O Ca O O O Sm O O Sm Ca O Sm Ca O", "tags": "011010011110010011100101011000111100001111111011100001110000000000111001221111211121211221222121121212211212212121211212122122221122111121222112111111111111111111", "positions_angstrom": [[1.5, 6.109, 8.767], [10.445, 2.268, 11.152], [10.207, 9.592, 12.083], [9.453, 1.032, 5.44], [7.026, 6.089, 12.942], [4.208, 8.184, 6.445], [9.647, 2.476, 6.235], [0.233, 3.346, 18.953], [10.012, 4.253, 14.231], [3.92, 9.46, 10.893], [8.079, 4.875, 9.574], [3.072, 6.487, 8.633], [7.533, 4.379, 8.136], [2.272, 3.424, 11.947], [8.498, 3.562, 5.821], [2.8, 2.696, 7.759], [2.19, 1.443, 10.058], [4.241, 7.883, 15.445], [8.18, 8.113, 11.276], [9.347, 2.106, 7.798], [7.524, 4.675, 6.55], [9.096, 2.998, 11.648], [7.769, 8.031, 7.878], [5.517, 0.06, 16.039], [6.704, 9.218, 7.908], [0.047, 6.736, 9.078], [9.457, 4.195, 12.666], [3.265, 4.152, 5.675], [8.193, 6.123, 6.165], [9.105, 8.671, 5.638], [1.561, 2.095, 11.425], [6.126, 0.873, 13.77], [9.1, 10.429, 9.877], [6.498, 1.74, 12.434], [9.963, 10.041, 5.951], [0.976, 9.902, 5.432], [5.645, 8.907, 6.723], [2.952, 1.328, 8.623], [5.856, 0.893, 11.167], [3.718, 1.514, 14.91], [7.069, 6.934, 11.558], [4.13, 7.818, 11.256], [9.438, 9.069, 10.797], [5.329, 1.427, 15.15], [9.559, 5.545, 9.542], [2.338, 2.895, 6.202], [8.178, 1.787, 12.354], [3.719, 6.802, 10.083], [7.076, 5.922, 10.281], [3.351, 7.867, 7.798], [0.69, 3.065, 6.07], [9.98, 10.101, 7.573], [4.397, 5.188, 6.313], [5.082, 10.392, 10.12], [5.975, 9.262, 9.373], [1.671, 1.095, 12.731], [5.934, 4.643, 6.11], [2.359, 10.478, 6.047], [3.961, 5.355, 7.881], [3.424, 9.337, 5.625], [2.252, 0.192, 7.679], [2.692, 1.472, 5.452], [4.458, 0.77, 8.887], [8.807, 7.499, 6.772], [10.143, 7.243, 7.635], [4.354, 6.725, 5.698], [0.012, 8.016, 10.078], [8.195, 3.509, 10.429], [6.078, 3.262, 12.727], [9.003, 0.622, 8.355], [7.481, 0.161, 7.925], [3.15, 7.549, 12.498], [4.059, 5.0, 23.139], [5.209, 3.249, 23.564], [8.255, 8.742, 19.178], [3.262, 1.671, 19.368], [3.209, 5.393, 19.354], [6.136, 4.721, 14.18], [10.458, 3.259, 23.568], [1.626, 10.242, 19.932], [0.502, 4.656, 18.082], [1.636, 3.067, 19.78], [2.766, 3.256, 23.515], [7.36, 1.343, 17.825], [5.529, 5.0, 21.75], [6.77, 2.97, 19.929], [8.664, 6.757, 18.8], [5.528, 8.502, 21.748], [10.455, 10.258, 23.563], [5.728, 10.401, 18.207], [8.013, 10.256, 23.514], [8.055, 8.506, 21.556], [5.53, 1.503, 21.745], [3.174, 5.964, 17.362], [2.764, 10.253, 23.511], [9.442, 10.426, 19.594], [1.462, 8.487, 14.644], [2.808, 1.508, 21.556], [9.657, 8.951, 17.678], [2.806, 8.507, 21.551], [6.483, 6.326, 15.687], [5.206, 10.252, 23.561], [5.203, 6.75, 23.563], [6.044, 2.867, 15.582], [4.91, 7.031, 17.249], [1.394, 10.258, 22.038], [0.505, 0.008, 18.191], [8.057, 5.004, 21.558], [10.454, 6.755, 23.564], [5.996, 5.412, 17.962], [8.012, 6.759, 23.514], [4.349, 7.013, 19.443], [6.647, 3.252, 22.038], [6.044, 3.347, 18.173], [1.397, 3.259, 22.04], [6.904, 10.2, 19.876], [4.222, 8.974, 17.738], [8.058, 1.508, 21.557], [10.226, 1.994, 18.07], [8.016, 3.256, 23.515], [8.425, 1.711, 19.546], [4.056, 8.501, 23.137], [9.307, 8.505, 23.142], [7.984, 5.762, 17.001], [6.643, 6.752, 22.039], [9.31, 5.005, 23.143], [2.762, 6.757, 23.507], [4.062, 1.502, 23.139], [4.16, 3.646, 19.265], [10.144, 8.694, 15.648], [6.645, 10.254, 22.038], [0.278, 8.507, 21.752], [4.813, 1.701, 17.996], [0.51, 0.016, 16.055], [4.164, 4.845, 14.252], [4.248, 10.392, 19.739], [9.31, 1.508, 23.143], [3.03, 8.729, 19.441], [0.28, 1.511, 21.752], [2.808, 5.002, 21.554], [1.392, 6.756, 22.035], [10.484, 2.703, 14.581], [7.999, 3.906, 17.606], [0.278, 5.006, 21.75], [5.672, 7.756, 11.665], [9.93, 0.653, 13.6], [2.895, 9.88, 16.107], [8.67, 9.448, 14.681], [1.714, 6.806, 19.881], [6.537, 8.73, 14.938], [8.64, 4.533, 15.108], [2.339, 0.934, 17.756], [0.955, 5.041, 14.347], [2.739, 6.611, 14.458], [9.548, 3.306, 20.022], [1.693, 8.686, 17.795], [0.326, 6.794, 18.166], [8.744, 2.378, 16.256], [9.664, 6.786, 16.233], [2.372, 3.095, 14.04], [1.85, 9.376, 12.356], [6.788, 8.535, 17.74]]}, "structure_after_r2SCAN": {"cell_angstrom": [10.5, 10.5, 29.0], "elements": "O O O O O Si Si Si Si O Si Si O O O O O O O O Si Si O O Si Si O O O O Si O O Si Si O O Si O O Si Si Si Si O Si O O O O O O Si Si O O O Si O O O O O Si O O O O O Si O O Hf O Hf Hf Hf Hf O O O O O O O O O O O Hf O O O O O O O O O O O O O O Hf Hf Hf O O O O O Hf Hf Hf O O O O O Hf Hf Hf Hf Hf Hf O Hf O Hf Hf O O O O O Hf Hf O O Hf O O O O Ca Sm O O Ca O O O Sm O O Sm Ca O Sm Ca O", "tags": "011010011110010011100101011000111100001111111011100001110000000000111001221111211121211221222121121212211212212121211212122122221122111121222112111111111111111111", "positions_angstrom": [[1.5, 6.109, 8.767], [10.497, 2.269, 11.108], [10.248, 9.621, 12.043], [9.453, 1.032, 5.44], [7.143, 6.129, 12.896], [4.208, 8.184, 6.445], [9.647, 2.476, 6.235], [0.358, 3.383, 18.781], [10.006, 4.316, 14.118], [3.971, 9.48, 10.891], [8.094, 4.876, 9.564], [3.072, 6.487, 8.633], [7.533, 4.379, 8.136], [2.316, 3.452, 11.882], [8.498, 3.562, 5.821], [2.8, 2.696, 7.759], [2.206, 1.42, 10.05], [4.38, 7.983, 15.316], [8.199, 8.148, 11.23], [9.347, 2.106, 7.798], [7.524, 4.675, 6.55], [9.154, 3.013, 11.586], [7.769, 8.031, 7.878], [5.699, 0.086, 15.919], [6.704, 9.218, 7.908], [0.053, 6.742, 9.079], [9.51, 4.26, 12.535], [3.265, 4.152, 5.675], [8.193, 6.123, 6.165], [9.105, 8.671, 5.638], [1.606, 2.113, 11.403], [6.197, 0.894, 13.648], [9.109, 10.451, 9.869], [6.577, 1.786, 12.343], [9.963, 10.041, 5.951], [0.976, 9.902, 5.432], [5.645, 8.907, 6.723], [2.952, 1.328, 8.623], [5.933, 0.932, 11.082], [3.867, 1.539, 14.83], [7.114, 6.954, 11.517], [4.167, 7.831, 11.237], [9.466, 9.092, 10.775], [5.475, 1.449, 15.054], [9.57, 5.547, 9.53], [2.338, 2.895, 6.202], [8.251, 1.807, 12.298], [3.746, 6.814, 10.064], [7.091, 5.935, 10.246], [3.351, 7.867, 7.798], [0.69, 3.065, 6.07], [9.98, 10.101, 7.573], [4.397, 5.188, 6.313], [5.115, 10.408, 10.104], [5.981, 9.252, 9.364], [1.73, 1.118, 12.707], [5.934, 4.643, 6.11], [2.359, 10.478, 6.047], [3.961, 5.355, 7.881], [3.424, 9.337, 5.625], [2.252, 0.192, 7.679], [2.692, 1.472, 5.452], [4.458, 0.77, 8.887], [8.807, 7.499, 6.772], [10.143, 7.243, 7.635], [4.354, 6.725, 5.698], [0.032, 8.031, 10.058], [8.228, 3.488, 10.369], [6.174, 3.311, 12.632], [9.003, 0.622, 8.355], [7.481, 0.161, 7.925], [3.182, 7.572, 12.464], [4.22, 5.083, 22.992], [5.37, 3.332, 23.417], [8.374, 8.799, 19.073], [3.364, 1.735, 19.217], [3.48, 5.515, 19.272], [6.282, 4.736, 14.139], [10.62, 3.341, 23.421], [1.779, 10.343, 19.778], [0.603, 4.623, 17.813], [1.751, 3.125, 19.623], [2.928, 3.339, 23.368], [7.468, 1.407, 17.702], [5.691, 5.083, 21.603], [6.906, 3.035, 19.781], [8.762, 6.811, 18.697], [5.69, 8.585, 21.6], [10.617, 10.34, 23.416], [5.852, 10.469, 18.084], [8.175, 10.339, 23.366], [8.217, 8.588, 21.409], [5.691, 1.586, 21.598], [3.289, 6.112, 17.262], [2.925, 10.336, 23.363], [9.576, 10.48, 19.471], [1.492, 8.55, 14.54], [2.969, 1.591, 21.408], [9.744, 8.998, 17.55], [2.968, 8.59, 21.404], [6.561, 6.405, 15.593], [5.367, 10.335, 23.413], [5.365, 6.833, 23.415], [6.207, 2.878, 15.471], [5.071, 7.156, 17.118], [1.556, 10.341, 21.89], [0.6, 0.061, 18.054], [8.218, 5.087, 21.411], [10.616, 6.838, 23.417], [6.055, 5.455, 17.842], [8.173, 6.842, 23.366], [4.577, 7.14, 19.33], [6.809, 3.335, 21.891], [6.146, 3.39, 18.043], [1.559, 3.342, 21.892], [7.049, 10.278, 19.733], [4.329, 9.062, 17.608], [8.22, 1.591, 21.41], [10.317, 2.032, 17.931], [8.177, 3.339, 23.368], [8.562, 1.784, 19.411], [4.218, 8.584, 22.989], [9.468, 8.588, 22.994], [8.051, 5.845, 16.935], [6.805, 6.835, 21.892], [9.471, 5.088, 22.995], [2.924, 6.84, 23.359], [4.223, 1.585, 22.992], [4.285, 3.699, 19.122], [10.168, 8.753, 15.528], [6.806, 10.336, 21.891], [0.44, 8.59, 21.604], [4.908, 1.754, 17.819], [0.524, 0.094, 15.908], [4.302, 4.843, 14.239], [4.384, 10.476, 19.601], [9.472, 1.59, 22.995], [3.16, 8.818, 19.303], [0.441, 1.594, 21.604], [2.969, 5.085, 21.406], [1.554, 6.839, 21.888], [10.469, 2.768, 14.465], [8.092, 3.98, 17.47], [0.439, 5.089, 21.602], [5.707, 7.752, 11.649], [9.998, 0.694, 13.561], [3.002, 9.984, 15.933], [8.705, 9.505, 14.555], [1.936, 6.865, 19.748], [6.593, 8.753, 14.704], [8.599, 4.576, 14.941], [2.407, 1.043, 17.603], [0.926, 5.114, 14.282], [2.796, 6.615, 14.488], [9.678, 3.39, 19.861], [1.798, 8.774, 17.677], [0.486, 6.808, 18.021], [8.806, 2.425, 16.142], [9.683, 6.845, 16.068], [2.432, 3.138, 14.044], [1.882, 9.388, 12.319], [6.869, 8.553, 17.653]]}, "notes_on_the_results": {"known_limit": "Where our DFT code holds a lanthanide's 4f shell in the core, it uses pslibrary's PAW files with an added f projector. That projector was set by agreement with VASP, so a repeat in VASP isn't wholly independent. "}, "run_times": ["melt and quench of 2 cells with the learned potential PET-MAD, 64 runs (162 atoms): 2,143 to 5,808 s each on 4 vCPUs (AMD EPYC, Intel Xeon).", "r²SCAN relaxation in our DFT code, 128 runs (162 atoms): 126 to 911 s each on 16 vCPUs (AMD EPYC, Intel Xeon).", "HSE06 single point in our DFT code, 4 runs (162 atoms): 661 to 1,191 s each on 16 vCPUs (AMD EPYC, Intel Xeon)."]}